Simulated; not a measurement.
{"fragment": "AlClF2", "formula": "AlClF2", "face": "Al₃Ti(110)", "about": "Part of a network of reactions for the thermal atomic layer deposition of Al3Ti on itself. The slab was cut from the crystal at rev-vdW-DF2's lattice (a = 3.833, c = 8.610 Å), and is 8.1 Å thick, with its lowest 57% of atoms held and Al outermost. In rev-vdW-DF2 it had the lowest surface energy of 23 endings of 9 low-index faces that aren't polar, each in its smallest cell, at chemical potentials midway between those of the film's equilibria with its two neighbouring solids. In rev-vdW-DF2's tests of this slab with Cl, CO and an adatom, a finer k-mesh than the energies' moved an energy of adsorption by up to 0.03 eV (1.9%), a wider cell (where the site was the same) by 0.007 eV (0.5%), and more held layers by 0.07 eV (4.5%), where the percentages are of those energies' mean size.", "method": "Plane-wave PAW DFT. rev-vdW-DF2 made the structures and vibrations, from starts that learned potentials proposed, and r²SCAN+rVV10, optB88-vdW and RPBE are single points on those structures. optB88-vdW is close kin to rev-vdW-DF2, so their agreement shows little, and RPBE has no dispersion, so it binds large fragments too weakly. A star marks what is adsorbed. Each fragment is alone in its cell on a clean face, where a film that grows is crowded and rough. Energies are electronic, with no zero-point energy unless they say so. The slab is Al66Ti18, with its lowest 48 atoms held, in a cell of 1.40 nm² by 25 Å, with a dipole correction. Its k-mesh is 2×2 shifted for structures and 3×3 shifted for energies, which are extrapolated from a Gaussian smearing of 0.2 eV. Each energy had a search for lower electronic states. rev-vdW-DF2's also tested for a magnet, and the other methods have spin only where it found one. Free molecules and solids were relaxed in rev-vdW-DF2 too, in cells and meshes of their own, and each method has one cutoff for them and the slab. Atoms count as bonded within 1.22 times the sum of their covalent radii plus 0.1 Å, and hollows of different stacking aren't told apart. Wavenumbers are with the slab held still, so by the reduced mass the stretch of a bond to one of its atoms is too low, by up to about half where that atom is much the lighter.", "search": "The learned potential PET-MAD relaxed 112 starts, which were made by docking it at random sites. It then tried 64 changes to the lowest. Another learned potential relaxed 144 more starts. DFT relaxed 5 of the proposed structures.", "known_errors": ["Against 9 binding energies of H, O and small molecules on Ru, Rh and Ir, derived from measurements, the mean absolute error was 0.33 eV (29% of the mean size) in rev-vdW-DF2, 0.49 (43%) in r²SCAN+rVV10, 0.33 (29%) in optB88-vdW and 0.29 (25%) in RPBE. In rev-vdW-DF2, all of them were too strong. RPBE's error is mostly that of NH₃ and two alkanes, which it binds too weakly or not at all. In rev-vdW-DF2, 7 differences between them of over 0.2 eV (0.61 on average) were 25% off, and 100% had the right sign. So rev-vdW-DF2 missed our pass mark (0.2 eV and 25%, with differences under 50% off and 85% right in sign). Trends between faces are barely tested. No measured case had a halogen, a precursor or a large ligand, or was on Mo or a compound.", "In all 26 whole reactions that were checked against tabulated enthalpies (of metal halides, carbonyls and RuO₄), all four methods put the way from the gaseous precursor to the film too far uphill, by a mean 1.6 to 1.9 eV a molecule (47% to 57% of the mean size). Their spread doesn't show this error, and how it's shared among the steps is unknown.", "A random 75 early fragments were searched again, about three times as hard and from another seed. In rev-vdW-DF2 that found a state over 0.1 eV lower (3% of a mean formation energy) in 6 of them, by at most 0.8 eV. The larger ones among them had had about 50 to 65 starts on PET-MAD, where later ones have 112."], "first_starts_that_became_something_else_on_PET-MAD": {"AlF2* + Cl*": 14, "AlClF* + F*": 2}, "adsorption_energy_eV": {"reaction": "AlClF2(g) → AlClF2*", "rev-vdW-DF2": -2.19, "r²SCAN+rVV10": -2.42, "optB88-vdW": -2.21, "RPBE": -1.52, "range": "0.90 eV, 43% of their mean size (0.23 eV without RPBE)", "signs": "agree"}, "formation_energy_eV": {"reaction": "Al(solid) + HCl(g) + 2 HF(g) → AlClF2* + 1.5 H2(g)", "rev-vdW-DF2": -5.68, "r²SCAN+rVV10": -6.0, "optB88-vdW": -6.02, "RPBE": -4.83, "range": "1.19 eV, 21% of their mean size (0.34 eV without RPBE)", "signs": "agree"}, "desorption": {"about": "Whole, by detailed balance with an ideal gas, assuming that every collision sticks with no barrier, on 15 sites a nm². It may react sooner. The adsorbate's atoms vibrate harmonically on a rigid slab, with imaginary modes and those under 50 cm⁻¹ raised to that, which understates the entropy of what is loosely bound.", "°C": [200, 300, 400], "rev-vdW-DF2_zero_point_change_on_adsorbing_eV": 0.01, "free_energy_of_adsorption_at_10_Pa_eV": {"rev-vdW-DF2": [-0.88, -0.62, -0.36], "r²SCAN+rVV10": [-1.11, -0.85, -0.59], "optB88-vdW": [-0.9, -0.64, -0.38], "RPBE": [-0.21, 0.05, 0.31]}, "log10_rate_constant_per_s": {"rev-vdW-DF2": [-5.5, -1.6, 1.1], "r²SCAN+rVV10": [-7.9, -3.6, -0.6], "optB88-vdW": [-5.7, -1.7, 1.0], "RPBE": [1.7, 4.3, 6.1], "range": [9.6, 7.9, 6.7], "range_without_RPBE": [2.4, 2.0, 1.7]}}, "in_rev-vdW-DF2": {"bonded": "Al to 4 Al and 1 Ti; F to 1 Al (×2)", "bonds_to_the_slab_Å": {"Al1–Ti(s)": [2.75], "Al1–Al(s)": [2.81, 2.81, 3.02, 3.02], "F3–Al(s)": [1.91], "F4–Al(s)": [1.91]}, "own_bonds_Å": {"Al1–Cl2": 2.15, "Al1–F3": 1.84, "Al1–F4": 1.84}, "bader_charge_e": -1.19, "bader_charges_e": {"Al1": 1.56, "Cl2": -0.82, "F3": -0.96, "F4": -0.96}, "work_function_eV": {"clean": 4.3, "with_it": 4.82}, "d_band_centre_of_the_bonded_atoms_when_clean_eV": 1.23, "largest_move_of_a_slab_atom_Å": 0.13, "wavenumbers_cm-1": "50 64 108 118 185 193 199 293 344 446 484 494", "poses_and_their_eV_above_it_on_the_structures_mesh": [["Al to 4 Al and 1 Ti; F to 1 Al (×2)", 0.0], ["Al to 4 Al and 1 Ti; F to 1 Al (×2)", 0.09], ["Al to 4 Al and 1 Ti; Cl to 1 Al; F to 1 Al", 0.12], ["Al to 4 Al and 1 Ti; Cl to 1 Al; F to 1 Al (×2)", 0.37]], "structure_Å": "Al1 0.00 0.00 1.44; Cl2 1.49 0.00 2.98; F3 -1.12 -1.40 1.87; F4 -1.12 1.40 1.87; Ti(s) 0.17 0.00 -1.30; Al(s) 1.53 2.13 -0.06; Al(s) -1.26 -2.14 0.12; Al(s) -1.26 2.14 0.12; Al(s) 1.53 -2.13 -0.06"}, "run_times": ["a search for a fragment's poses with the learned potential PET-MAD (88 atoms): 368 s on 16 vCPUs (AMD EPYC).", "relaxations with a learned potential, and not DFT (88 atoms): 17 s on one shared H100.", "rev-vdW-DF2 relaxation of a slab, 6 runs (84 to 88 atoms): 22 to 80 s each on 16 vCPUs (AMD EPYC, Intel Xeon).", "rev-vdW-DF2 single point on a slab, with a search for lower electronic states, 3 runs (84 to 88 atoms): 16 to 228 s each on 16 vCPUs (AMD EPYC).", "r²SCAN+rVV10 single point on a slab, with a search for lower electronic states, 2 runs (84 to 88 atoms): 87 to 295 s each on 16 vCPUs (AMD EPYC, Intel Xeon).", "optB88-vdW single point on a slab, with a search for lower electronic states, 2 runs (84 to 88 atoms): 23 to 51 s each on 16 vCPUs (AMD EPYC, Intel Xeon).", "RPBE single point on a slab, with a search for lower electronic states, 2 runs (84 to 88 atoms): 21 to 33 s each on 16 vCPUs (AMD EPYC).", "rev-vdW-DF2 force constants of an adsorbate by finite differences in the DFT code (88 atoms): 274 s on 16 vCPUs (AMD EPYC)."]}